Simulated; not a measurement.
{"formula": "MnFeCo6", "space_group": "Amm2", "property": "relaxed structure and formation energy", "method": {"name": "r²SCAN", "program": "dft", "known_error": "On magnetic metals in our tests, it missed measured formation enthalpies by 0.08 eV per atom and volumes by 2% on average. Its competing phases and elements may have used one too. Put on one zero, their energies agreed within 0.13 meV per atom in nine of ten, but about one magnetic run in fifty ended in another state."}, "notes": ["A learned potential took the relaxation's first steps, and DFT finished it. No distortion of lower symmetry was looked for, except any that an order of spins or orbitals brings, so the crystal may be unstable against one.", "The hull is built from a list of measured and predicted phases of these elements, in the same method. Most of those were relaxed by a learned potential and then loosely by DFT, which in a few left the potential's cell as it was.", "In our tests the cohesive energies of 22 transition metals missed by 0.4 eV per atom on average, and a compound carries its elements' errors in proportion.", "The states at the Fermi level are averaged over about 0.1 eV.", "A label such as Co1 counts that element's sites, in the structure's order.", "The formation energy is relative to antiferromagnetic δ-Mn (lower in r²SCAN than its usual form), ferromagnetic bcc Fe and ferromagnetic fcc Co (lower in r²SCAN than its usual form).", "Our list of phases has no other structure of this formula, so none was compared.", "r²SCAN puts the magnetic metals Cr, Fe and Co too low in energy beside many of their compounds, so one that has been made can seem unstable, most of all where that element is among its competing phases. In our tests, the formation energies of CoSb, Co₂P, Zr₂Co, HfCo₂, FeGe, FeSi and Cr₃Si lay about 0.1 to 0.2 eV per atom above measured ones, but those of Pt's alloys with Cr or Fe (CrPt₃, FePt, FePt₃ and Fe₃Pt) lay about as far below.", "r²SCAN can give a metal moments that are too large, or that the real one lacks, and can choose the wrong order."], "structure": {"cell": {"a": 4.004, "b": 5.676, "c": 7.995}, "sites": [["Mn", "2a", 0, 0, 0], ["Fe", "2b", 0.5, 0, 0.2492], ["Co", "2a", 0, 0, 0.5029], ["Co", "2b", 0.5, 0, 0.7514], ["Co", "4d", 0, 0.2493, 0.25], ["Co", "4e", 0.5, 0.2436, 0.5016]], "relaxed_in": "r²SCAN", "before_relaxation": {"source": "a calculated one from the Alexandria database", "space_group": "Amm2", "cell": {"a": 3.946, "b": 5.827, "c": 7.921}, "sites": [["Mn", "2a", 0, 0, 0], ["Fe", "2b", 0.5, 0, 0.2567], ["Co", "2a", 0, 0, 0.5188], ["Co", "2b", 0.5, 0, 0.748], ["Co", "4d", 0, 0.2406, 0.256], ["Co", "4e", 0.5, 0.2498, 0.5038]]}}, "values": {"formation_energy_eV_per_atom": -0.106, "energy_above_hull_meV_per_atom": 10, "cohesive_energy_eV_per_atom": 4.64, "band_gap_eV": 0.0, "states_at_fermi_level_per_eV_per_atom": 0.7, "unenhanced_sommerfeld_coefficient_mJ_per_K2_per_mol_of_atoms": 1.65, "density_g_per_cm3": 8.49, "volume_Å3_per_atom": 11.36, "magnetic_order": "ferromagnetic", "kind_of_order_is_decided_in_this_method": true, "net_moment_μB_per_formula_unit": 17.69, "dimensions_of_bonding": 3, "is_polar": true, "nearest_neighbours_Å": {"Co–Co": 2.43, "Fe–Co": 2.45, "Mn–Co": 2.45}, "neighbours": {"Mn": "12 Co (8 at 2.45 to 2.48 and 4 at 2.82 to 2.84 Å) and 2 Fe at 2.82 Å", "Fe": "12 Co (8 at 2.45 to 2.46 and 4 at 2.84 to 2.85 Å) and 2 Mn at 2.82 Å", "Co1": "10 Co (6 at 2.43, 2 at 2.47 and 2 at 2.82 Å), 2 Mn at 2.84 Å and 2 Fe at 2.85 Å", "Co2": "10 Co (8 at 2.43 to 2.47 and 2 at 2.82 Å), 2 Mn at 2.82 Å and 2 Fe at 2.84 Å", "Co3": "10 Co (4 at 2.43 to 2.47 and 6 at 2.82 to 2.85 Å), 2 Mn at 2.45 Å and 2 Fe at 2.45 Å", "Co4": "10 Co at 2.43 to 2.91 Å, 2 Fe at 2.45 and 2.46 Å and 2 Mn at 2.48 Å"}, "lowest_mixture_of_other_formulas": [{"formula": "MnFeCo3", "space_group": "P2/m", "share_of_atoms": 0.625, "formation_energy_eV_per_atom": -0.186, "structure_is_from": "our own calculations"}, {"formula": "Co", "share_of_atoms": 0.375}], "energy_above_that_mixture_meV_per_atom": 10}, "run_times": {"relaxation_and_ground_state": ["The learned potential PET-OMat, first guess at the structure, which DFT may not use (8 atoms): 8 s on 4 vCPUs (Intel Xeon).", "r²SCAN single point, 41 runs (spin-polarised): from 20 s (8 atoms, 490 k-points, light settings) to 2.3 min (16 atoms, 256 k-points, light settings) on 4 vCPUs, summing to 41 min.", "r²SCAN single point (8 atoms, 864 k-points, spin-polarised): 14 s on 16 vCPUs (AMD EPYC).", "r²SCAN relaxation, 3 runs (8 atoms, spin-polarised): from 50 s (420 k-points, 6 steps) to 5.1 min (1,000 k-points, 5 steps) on 4 vCPUs, summing to 6.8 min.", "r²SCAN relaxation (8 atoms, 864 k-points, spin-polarised, 5 steps): 36 s on 16 vCPUs (AMD EPYC).", "r²SCAN single point, with its SCF unconverged, 4 runs (8 atoms, 490 k-points, spin-polarised, light settings): 6.6 to 10 min each on 4 vCPUs (Intel Xeon), summing to 32 min.", "r²SCAN single point, 5 runs (8 atoms, 490 k-points, spin-polarised, light settings): 68 s to 4.5 min each on 16 vCPUs, summing to 10 min.", "r²SCAN single point (8 atoms, 490 k-points, spin-polarised, light settings): 4.1 min on 4 vCPUs (Intel Xeon Platinum 8488C).", "r²SCAN single point, 2 runs (8 atoms, 490 k-points, spin-polarised, light settings): 46 to 83 s each on one H100 GPU.", "r²SCAN relaxation (8 atoms, 448 k-points, spin-polarised, 4 steps): 5.0 min on 4 vCPUs (AMD EPYC 9R45).", "r²SCAN single point with band energies (8 atoms, 864 k-points, bands at 382 k-points, spin-polarised): 31 s on 16 vCPUs (AMD EPYC).", "Together these used 8.9 vCPU-hours and 2.1 min of an H100."]}}